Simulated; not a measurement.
{"formula": "Nd2O2S", "space_group": "P-3m1", "property": "Seebeck coefficient against doping and temperature", "of": {"carriers": "holes"}, "method": {"name": "Boltzmann equation at a constant relaxation time, on HSE06's bands without spin–orbit coupling, as our own script fitted them to its levels and r²SCAN's", "program": "Our DFT code and BoltzTraP2 26.3.1", "known_error": "In our only tests with gaps over 1 eV in r²SCAN, on three oxides and TiCoSb, whose gaps reach 2.2 eV, it fell short of all 14 measured coefficients, typically by a third. Those tests were with spin–orbit coupling."}, "notes": ["BoltzTraP2 interpolated the bands from 200 k-points that symmetry leaves distinct, and misses further points near the edges by about 1 meV.", "Each mass is that of one parabolic band with as many holes and the same conductivity or Seebeck coefficient.", "The values without an axis are for grains of all orientations side by side.", "While one sign of carrier conducts, the coefficient depends on how the relaxation time changes with energy, and not on its length. The second set of values has scattering in proportion to the density of states, which in doped crystals missed measurements by more, nearly always falling short, and sometimes had the wrong sign.", "The highest power factor is sought among the dopings of 10¹⁷ to 10²¹ per cm³ that give the coefficient the carriers' own sign, and leave the Fermi level within 0.5 eV of the gap.", "Doping only moves the Fermi level in the static crystal's bands, which is crude at 10²¹ per cm³. Phonon drag and polarons are left out, and whether the crystal can be so doped or so heated isn't calculated.", "The remaining notes are on the crystal's structure and ground state.", "Nd is calculated as trivalent, with its 4f electrons held in the core, so their moment and levels are left out. Its PAW file is pslibrary's, regenerated with an added f projector that was set by agreement with VASP.", "The gap in r²SCAN is usually too narrow, but the 4f levels that are left out, above all Pr's and Tb's, can really lie inside a wide gap, and make the real one narrower still."], "caution": "Some of these results are doubtful; see the notes after them.", "structure": {"cell": {"a": 3.971, "c": 6.836}, "sites": [["Nd", "2d", "1/3", "2/3", 0.2808], ["O", "2d", "1/3", "2/3", 0.629], ["S", "1a", 0, 0, 0]], "relaxed_in": "r²SCAN", "starting_structure": "a measured one from the Crystallography Open Database"}, "values": {"net_doping_per_cm3": [1e+18, 1e+19, 1e+20, 1e+21], "seebeck_coefficient_microvolt_per_K": {"300 K": [614, 416, 224, 68], "600 K": [695, 496, 300, 115], "900 K": [737, 539, 341, 150]}, "seebeck_coefficient_with_scattering_by_density_of_states_microvolt_per_K": {"300 K": [567, 370, 182, 51], "600 K": [654, 456, 261, 89], "900 K": [699, 501, 304, 116]}, "seebeck_coefficient_by_axis_microvolt_per_K": {"a": {"300 K": [616, 419, 226, 70], "600 K": [697, 499, 302, 116], "900 K": [738, 540, 342, 150]}, "c": {"300 K": [598, 400, 205, 44], "600 K": [670, 472, 275, 100], "900 K": [726, 528, 332, 158]}}, "conductivity_over_relaxation_time_1e18_per_ohm_m_s": {"300 K": [0.024, 0.24, 2.4, 23], "600 K": [0.023, 0.23, 2.3, 21], "900 K": [0.021, 0.21, 2.1, 19]}, "conductivity_over_relaxation_time_by_axis_1e18_per_ohm_m_s": {"a": {"300 K": [0.032, 0.32, 3.2, 31], "600 K": [0.031, 0.31, 3.1, 29], "900 K": [0.029, 0.29, 2.9, 27]}, "c": {"300 K": [0.0083, 0.083, 0.81, 5.4], "600 K": [0.0066, 0.066, 0.64, 4.9], "900 K": [0.0056, 0.056, 0.55, 4.7]}}, "fermi_level_below_the_valence_band_top_eV": {"300 K": [-0.12, -0.06, 0.01, 0.14], "600 K": [-0.29, -0.17, -0.05, 0.12], "900 K": [-0.49, -0.31, -0.13, 0.1]}, "conductivity_mass_in_electron_masses": {"300 K": [1.2, 1.2, 1.2, 1.2], "600 K": [1.2, 1.2, 1.2, 1.3], "900 K": [1.3, 1.3, 1.3, 1.4]}, "seebeck_mass_in_electron_masses": {"300 K": [2.6, 2.5, 2.5, 2.3], "600 K": [2.4, 2.4, 2.4, 2.1], "900 K": [2.2, 2.2, 2.2, 2.0]}, "highest_power_factor_over_relaxation_time_1e10_W_per_m_K2_s": {"300 K": 14, "600 K": 31, "900 K": 45}, "doping_at_that_power_factor_per_cm3": {"300 K": 3e+20, "600 K": 5e+20, "900 K": 8e+20}, "seebeck_coefficient_at_that_power_factor_microvolt_per_K": {"300 K": 138, "600 K": 162, "900 K": 172}, "gap_of_these_bands_eV": 3.94}, "ground_state": {"method": "r²SCAN", "program": "our DFT code", "energy_above_hull_meV_per_atom": 0, "magnetic_order_without_4f_moments": "none"}, "notes_on_the_results": {"notes": ["The bands are r²SCAN's, corrected by a fit to HSE06's own levels at 60 k-points. Near the edges the fit misses a point that is left out of it by about 3 meV, on average.", "The bands have a gap of 3.94 eV, against a gap of 3.21 eV in r²SCAN. The 4f electrons of Nd are held in the core. That leaves out their moments, which would scatter the carriers, and their levels, which may lie in the gap and trap them.", "Within 0.3 eV of their top, the valence bands have maxima at A (one valley, shared by 2 bands). Valleys with a barrier of under 15 meV between them count as one.", "These bands leave out spin–orbit coupling, which our DFT code can't give with the PAW files that we made to hold 4f in the core. It would change the coefficient wherever it splits or moves a band's edge, and may well split the holes', which several bands share. In VASP's r²SCAN, the bands have a gap of 3.16 eV with it, and a gap of 3.22 eV without."]}, "run_times": {"this_property": ["Our DFT code, r²SCAN single point with band energies, 5 runs (5 atoms, 144 k-points): from 8 s (bands at 12 k-points) to 13 s (bands at 102 k-points) on 4 vCPUs (Intel Xeon), summing to 51 s.", "Gaussian-process model of a hybrid's correction to the bands, 3 runs: 1 to 2 s each on 4 vCPUs (Intel Xeon), summing to 5 s.", "Our DFT code, HSE06 single point with band energies, 2 runs (5 atoms, 75 k-points, light settings): 77 s (bands at 20 k-points) and 94 s (bands at 28 k-points) on 16 vCPUs (AMD EPYC).", "BoltzTraP2, band interpolation and Boltzmann transport (5 atoms, 4 bands, 200 irreducible k-points): 5 s on 4 vCPUs (Intel Xeon).", "BoltzTraP2, band interpolation and search for valleys (5 atoms, 4 bands, 200 irreducible k-points): 3 s on 4 vCPUs (Intel Xeon).", "Together these used 50 vCPU-minutes."]}}